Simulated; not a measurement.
{"material": "amorphous C₇₂H₂₈ at 2.498 g/cm³", "nominal_atomic_percent": {"C": 72.0, "H": 28.0}, "how_its_cells_were_made": "Learned potentials (NEPs) cooled 6 melts of about 122 atoms (starting temperature 4000 K) at 8.8 to 35 K/ps, at the stated density. Of several coolings of each, the amorphous one of lowest energy was annealed by the learned potential PET-MAD. The amorphous ones were 5 from NEP89. VASP, in r²SCAN+rVV10 without spin, then relaxed each glass's atoms at 0 K. Springs hindered gas molecules from forming while it was hot. The density is an input. So fast a quench leaves far more dangling bonds than a real film has, and the composition may really crystallise or unmix.", "remarks": ["Some of these results are doubtful; see the notes after them."], "cell": "Number 1 of 5. One cell's values scatter about the glass's.", "atoms_in_the_cell": {"C": 88, "H": 34}, "structure": {"method": "A learned potential's quench, last relaxed in r²SCAN+rVV10 by our DFT code.", "cubic_cell_side_angstrom": 8.985, "positions_angstrom": {"C": [[4.09, 1.35, 0.35], [7.83, 5.5, 2.34], [1.04, 3.22, 1.88], [0.88, 6.52, 3.69], [1.35, 7.07, 0.38], [0.55, 8.71, 4.74], [4.89, 4.16, 7.45], [7.66, 7.06, 0.56], [4.67, 0.07, 8.96], [8.97, 2.25, 2.2], [0.76, 6.27, 1.44], [4.45, 8.73, 5.17], [7.7, 8.96, 2.68], [8.81, 3.07, 8.74], [1.59, 6.11, 4.9], [6.3, 5.47, 2.16], [7.95, 5.69, 8.97], [5.8, 0.07, 8.01], [2.78, 7.61, 0.79], [3.31, 8.72, 4.31], [1.63, 1.11, 8.65], [7.24, 3.3, 5.4], [6.45, 1.12, 4.45], [6.8, 4.63, 8.88], [5.82, 8.14, 7.02], [8.9, 8.92, 1.79], [1.31, 8.98, 2.56], [0.85, 8.14, 5.93], [6.82, 1.03, 8.32], [1.53, 5.75, 2.59], [6.92, 7.86, 2.78], [1.54, 6.96, 5.93], [4.52, 7.77, 6.32], [7.06, 6.73, 1.89], [4.41, 5.57, 0.4], [2.66, 1.27, 0.81], [5.62, 4.8, 0.94], [2.88, 3.1, 6.69], [2.31, 3.91, 3.92], [3.04, 5.82, 2.62], [2.89, 5.42, 7.3], [2.25, 6.72, 7.15], [5.98, 7.81, 3.79], [4.39, 3.11, 6.78], [0.2, 1.61, 8.85], [8.95, 4.35, 3.89], [8.51, 5.02, 6.64], [8.78, 5.21, 1.12], [0.61, 3.97, 0.67], [2.58, 8.86, 1.73], [3.74, 7.96, 8.64], [1.08, 6.52, 8.06], [5.11, 2.14, 6.11], [8.22, 3.27, 4.33], [3.68, 6.47, 1.42], [2.57, 4.48, 6.34], [2.11, 4.82, 5.08], [8.87, 1.26, 1.24], [3.26, 7.89, 7.26], [3.43, 3.57, 1.76], [8.31, 2.19, 3.41], [1.16, 4.23, 3.01], [7.36, 3.25, 0.24], [5.68, 8.95, 4.5], [5.07, 2.32, 0.51], [7.09, 7.73, 6.39], [8.88, 5.8, 7.79], [3.98, 5.08, 8.16], [5.41, 6.57, 4.19], [4.65, 6.48, 5.47], [2.4, 2.38, 1.84], [6.42, 2.14, 8.98], [8.24, 0.88, 7.91], [2.35, 1.51, 3.09], [6.27, 4.67, 7.47], [3.39, 0.42, 2.96], [2.13, 2.19, 5.74], [8.47, 5.72, 3.72], [0.96, 8.03, 3.62], [7.33, 4.3, 6.45], [0.05, 7.6, 1.06], [4.81, 3.49, 1.18], [7.46, 1.08, 3.51], [2.55, 2.45, 4.3], [6.28, 2.23, 5.38], [3.46, 4.4, 3.03], [5.58, 5.47, 3.43], [4.81, 4.26, 3.75]], "H": [[7.77, 6.09, 4.45], [5.05, 5.66, 6.03], [1.49, 0.04, 8.52], [2.49, 0.11, 4.89], [7.08, 7.74, 8.95], [2.89, 7.69, 4.25], [2.49, 2.99, 7.7], [3.65, 2.38, 4.37], [6.16, 5.75, 7.32], [4.47, 7.16, 8.61], [2.9, 4.17, 1.03], [5.19, 8.73, 0.9], [7.42, 3.29, 1.34], [6.97, 6.87, 5.76], [2.04, 1.44, 7.73], [1.06, 2.4, 5.89], [1.47, 4.38, 0.14], [4.39, 0.78, 2.71], [3.65, 6.18, 5.22], [4.65, 4.18, 4.82], [4.53, 1.22, 5.94], [3.31, 6.47, 3.43], [5.32, 3.36, 3.42], [8.4, 1.2, 6.88], [8.93, 3.35, 7.71], [4.51, 7.06, 1.82], [7.8, 7.44, 7.14], [0.29, 4.8, 5.95], [8.49, 8.81, 7.97], [7.55, 8.5, 5.8], [2.28, 1.16, 6.01], [2.76, 8.81, 6.97], [0.38, 0.78, 4.7], [0.8, 8.71, 6.83]]}}, "density": {"method": "It's an input.", "g_per_cm3": 2.5}, "pressure": {"method": "The static pressure at that density, in r²SCAN+rVV10 by our DFT code.", "known_error": "It was within 1.5 GPa of VASP's in 19 films. It depends on the quench, and isn't a prediction of a deposited film's stress.", "caution": "Some of these results are doubtful; see the notes after them.", "gpa": 15.9, "notes_on_the_results": {"caution": ["At this density the quenched network is strongly compressed, so the values below aren't those of a film that is free of stress."]}}, "thermal_conductivity": {"method": "Calculated by the harmonic theory of Allen and Feldman, in r²SCAN+rVV10 without spin, by our plane-wave PAW DFT code. That relaxed the cell's atoms again at its volume, to 0.003 eV/Å, and found its force constants by perturbation theory, at 500 eV and the k-point (¼, ¼, ¼). They were interpolated to 4×4×4 wavevectors. The long-ranged forces of the Born charges are left out in this cell, where the filled and empty levels at that k-point, which may be a defect's, lie within 0.5 eV, and the levels there are smeared by 0.05 eV. A mode's diffusivity sums its couplings to the others by the heat flux, and we gave that sum's delta function a Gaussian's standard deviation of 2.9 meV, which is four spacings of the lower half of the modes. The modes have Bose–Einstein statistics, and the structure is frozen at every temperature. Anharmonicity, the long free paths of sound waves, any electrons' heat and a film's interfaces are left out.", "known_error": "It failed its check, and can read far too low. For 17 films of silicon nitride, silicon and carbon at room temperature, it gave a median 0.7 of the measured value, and 0.4 to 1.0 for eight in ten. It told them apart no better than one constant does. Hydrogenated silicon came out at a third of the measured value, and a bulk diamond-like carbon at under a tenth. Three carbon films read 0.8 to 1.5 at room temperature, and 0.4 to 0.9 at 100 K.", "cautions": ["Some of these results are doubtful; see the notes after them."], "at_300_k_w_per_m_k": 1.62, "along_x_y_and_z_at_300_k_w_per_m_k": [1.61, 1.74, 1.5], "by_temperature_w_per_m_k": {"100 K": 0.393, "150 K": 0.725, "200 K": 1.06, "250 K": 1.36, "300 K": 1.62, "400 K": 2.02, "500 K": 2.3, "600 K": 2.49}, "notes_on_the_results": {"cautions": ["In this cell, halving or doubling the Gaussian changes the value at 100 K by 29%."]}}, "notes_on_the_results": {"remarks": ["1 of the 6 melts ended with crystallites or stacked layers, and is left out."]}, "run_times": ["r²SCAN+rVV10 relaxation, perturbation theory and Allen–Feldman sums in our DFT code (122 atoms): 290 s on 16 vCPUs (AMD EPYC)."]}